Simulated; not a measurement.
{"series": "Ions by the loss of Cl from GaClX2, in the gas", "what_changes": "the ligand X", "about": "These values are gathered from the members' own records, and the series may have further members that aren't given here. A pair of members is compared in the methods that have both. The methods disagree on it if two put it in opposite orders, each by more than any stated margin, and it's otherwise too close to tell if one is within that margin. Signs are counted likewise. A percentage is null where the mean size is within the margin. Agreement between methods doesn't show that they're right.", "quantities": [{"quantity": "the threshold at 0 K of dissociative attachment, with the electron on what is lost, in eV", "methods_and_checks": ["A threshold is the least energy that an electron has to bring for the parts at rest, with no barrier or resonance calculated, and a negative one means that the step gives out energy. Single points in PySCF, in a triple-zeta basis with diffuse functions (quadruple zeta for CCSD(T)), on ωB97X-D3(BJ) structures, with a shared spin–orbit shift and, unless the value is vertical, zero-point energy. A member may never have been made. Each ion has the lowest form that any start reached. Other isomers weren't searched for, and may lie lower. Thresholds of attachment aren't checked against measurements."], "members": [{"member": "e⁻ + GaH2Cl → GaH2 + Cl⁻ (X = H)", "ωB97M-V": 0.97, "PBE0-D3(BJ)": 0.99, "r²SCAN-D4": 0.97, "B2GP-PLYP-D3(BJ)": 1.04, "CCSD(T)": 1.04}, {"member": "e⁻ + GaMe2Cl → GaMe2 + Cl⁻ (X = Me)", "ωB97M-V": 1.13, "PBE0-D3(BJ)": 1.14, "r²SCAN-D4": 1.12, "B2GP-PLYP-D3(BJ)": 1.19, "CCSD(T)": 1.21}, {"member": "e⁻ + GaEt2Cl → GaEt2 + Cl⁻ (X = Et)", "ωB97M-V": 1.15, "PBE0-D3(BJ)": 1.14, "r²SCAN-D4": 1.12, "B2GP-PLYP-D3(BJ)": 1.2, "CCSD(T)": 1.22}, {"member": "e⁻ + GaF2Cl → GaF2 + Cl⁻ (X = F)", "ωB97M-V": 0.51, "PBE0-D3(BJ)": 0.53, "r²SCAN-D4": 0.49, "B2GP-PLYP-D3(BJ)": 0.58, "CCSD(T)": 0.65}, {"member": "e⁻ + GaClBr2 → GaBr2 + Cl⁻ (X = Br)", "ωB97M-V": 0.45, "PBE0-D3(BJ)": 0.46, "r²SCAN-D4": 0.43, "B2GP-PLYP-D3(BJ)": 0.51, "CCSD(T)": 0.56}, {"member": "e⁻ + GaClI2 → GaI2 + Cl⁻ (X = I)", "ωB97M-V": 0.38, "PBE0-D3(BJ)": 0.39, "r²SCAN-D4": 0.35, "B2GP-PLYP-D3(BJ)": 0.43, "CCSD(T)": 0.48}, {"member": "e⁻ + GaCl(NH2)2 → Ga(NH2)2 + Cl⁻ (X = NH2, amido)", "ωB97M-V": 0.99, "PBE0-D3(BJ)": 0.99, "r²SCAN-D4": 0.93, "B2GP-PLYP-D3(BJ)": 1.04, "CCSD(T)": 1.07}, {"member": "e⁻ + GaCl(NMe2)2 → Ga(NMe2)2 + Cl⁻ (X = NMe2, dimethylamido)", "ωB97M-V": 0.99, "PBE0-D3(BJ)": 0.97, "r²SCAN-D4": 0.88, "B2GP-PLYP-D3(BJ)": 1.03}, {"member": "e⁻ + GaCl(OH)2 → Ga(OH)2 + Cl⁻ (X = OH, hydroxo)", "ωB97M-V": 0.68, "PBE0-D3(BJ)": 0.69, "r²SCAN-D4": 0.63, "B2GP-PLYP-D3(BJ)": 0.74, "CCSD(T)": 0.8}], "agreement": {"margin": 0.05, "all methods": {"on_each_member's_sign": {"agree": 9, "disagree": 0}, "on_each_pair's_order": {"agree": 32, "disagree": 0, "too_close_to_tell": 4}}, "PBE0-D3(BJ) against ωB97M-V": {"on_each_member's_sign": {"agree": 9, "disagree": 0}, "on_each_pair's_order": {"agree": 32, "disagree": 0, "too_close_to_tell": 4}, "mean_difference": 0.00556, "mean_absolute_difference_as_percent_of_the_mean_size": 1.5, "mean_absolute_difference_in_changes_between_members_as_percent_of_their_mean_size": 4.2}, "r²SCAN-D4 against ωB97M-V": {"on_each_member's_sign": {"agree": 9, "disagree": 0}, "on_each_pair's_order": {"agree": 32, "disagree": 0, "too_close_to_tell": 4}, "mean_difference": -0.0367, "mean_absolute_difference_as_percent_of_the_mean_size": 4.6, "mean_absolute_difference_in_changes_between_members_as_percent_of_their_mean_size": 10.3}, "B2GP-PLYP-D3(BJ) against ωB97M-V": {"on_each_member's_sign": {"agree": 9, "disagree": 0}, "on_each_pair's_order": {"agree": 32, "disagree": 0, "too_close_to_tell": 4}, "mean_difference": 0.0567, "mean_absolute_difference_as_percent_of_the_mean_size": 7.0, "mean_absolute_difference_in_changes_between_members_as_percent_of_their_mean_size": 3.3}, "CCSD(T) against ωB97M-V": {"on_each_member's_sign": {"agree": 8, "disagree": 0}, "on_each_pair's_order": {"agree": 26, "disagree": 0, "too_close_to_tell": 2}, "mean_difference": 0.0963, "mean_absolute_difference_as_percent_of_the_mean_size": 12.3, "mean_absolute_difference_in_changes_between_members_as_percent_of_their_mean_size": 8.1}}}, {"quantity": "the threshold at 0 K of dissociative ionisation, in eV", "methods_and_checks": ["A threshold is the least energy that an electron has to bring for the parts at rest, with no barrier or resonance calculated, and a negative one means that the step gives out energy. Single points in PySCF, in a triple-zeta basis with diffuse functions (quadruple zeta for CCSD(T)), on ωB97X-D3(BJ) structures, with a shared spin–orbit shift and, unless the value is vertical, zero-point energy. A member may never have been made. Each ion has the lowest form that any start reached. Other isomers weren't searched for, and may lie lower. The check that follows covers only the members that are marked as within it. On 16 measured thresholds of dissociative ionisation (of halomethanes, three hydrides and three carbonyls), ωB97M-V is off by a mean of 0.25 eV (2.1%), which passes the limit of 3% that was set beforehand, as do its trends."], "members": [{"member": "e⁻ + GaH2Cl → GaH2⁺ + Cl + 2 e⁻ (X = H)", "ωB97M-V": 11.52, "PBE0-D3(BJ)": 11.55, "r²SCAN-D4": 11.7, "B2GP-PLYP-D3(BJ)": 11.5, "CCSD(T)": 11.56}, {"member": "e⁻ + GaMe2Cl → GaMe2⁺ + Cl + 2 e⁻ (X = Me)", "ωB97M-V": 10.6, "PBE0-D3(BJ)": 10.57, "r²SCAN-D4": 10.69, "B2GP-PLYP-D3(BJ)": 10.57, "CCSD(T)": 10.69}, {"member": "e⁻ + GaEt2Cl → GaEt2⁺ + Cl + 2 e⁻ (X = Et)", "ωB97M-V": 10.49, "PBE0-D3(BJ)": 10.42, "r²SCAN-D4": 10.54, "B2GP-PLYP-D3(BJ)": 10.43, "CCSD(T)": 10.56}, {"member": "e⁻ + GaF2Cl → GaF2⁺ + Cl + 2 e⁻ (X = F)", "ωB97M-V": 13.35, "PBE0-D3(BJ)": 13.35, "r²SCAN-D4": 13.45, "B2GP-PLYP-D3(BJ)": 13.32, "CCSD(T)": 13.4}, {"member": "e⁻ + GaClBr2 → GaBr2⁺ + Cl + 2 e⁻ (X = Br)", "ωB97M-V": 11.86, "PBE0-D3(BJ)": 11.84, "r²SCAN-D4": 11.94, "B2GP-PLYP-D3(BJ)": 11.8, "CCSD(T)": 11.88}, {"member": "e⁻ + GaClI2 → GaI2⁺ + Cl + 2 e⁻ (X = I)", "ωB97M-V": 11.38, "PBE0-D3(BJ)": 11.34, "r²SCAN-D4": 11.42, "B2GP-PLYP-D3(BJ)": 11.26, "CCSD(T)": 11.33}, {"member": "e⁻ + GaCl(NH2)2 → Ga(NH2)2⁺ + Cl + 2 e⁻ (X = NH2, amido)", "ωB97M-V": 11.16, "PBE0-D3(BJ)": 11.13, "r²SCAN-D4": 11.24, "B2GP-PLYP-D3(BJ)": 11.14, "CCSD(T)": 11.24}, {"member": "e⁻ + GaCl(NMe2)2 → Ga(NMe2)2⁺ + Cl + 2 e⁻ (X = NMe2, dimethylamido)", "ωB97M-V": 10.77, "PBE0-D3(BJ)": 10.72, "r²SCAN-D4": 10.77, "B2GP-PLYP-D3(BJ)": 10.68}, {"member": "e⁻ + GaCl(OH)2 → Ga(OH)2⁺ + Cl + 2 e⁻ (X = OH, hydroxo)", "ωB97M-V": 12.03, "PBE0-D3(BJ)": 12.02, "r²SCAN-D4": 12.12, "B2GP-PLYP-D3(BJ)": 11.99, "CCSD(T)": 12.09}], "agreement": {"margin": 0.05, "all methods": {"on_each_member's_sign": {"agree": 9, "disagree": 0}, "on_each_pair's_order": {"agree": 36, "disagree": 0}}, "PBE0-D3(BJ) against ωB97M-V": {"on_each_member's_sign": {"agree": 9, "disagree": 0}, "on_each_pair's_order": {"agree": 36, "disagree": 0}, "mean_difference": -0.0244, "mean_absolute_difference_as_percent_of_the_mean_size": 0.3, "mean_absolute_difference_in_changes_between_members_as_percent_of_their_mean_size": 3.4}, "r²SCAN-D4 against ωB97M-V": {"on_each_member's_sign": {"agree": 9, "disagree": 0}, "on_each_pair's_order": {"agree": 36, "disagree": 0}, "mean_difference": 0.0789, "mean_absolute_difference_as_percent_of_the_mean_size": 0.7, "mean_absolute_difference_in_changes_between_members_as_percent_of_their_mean_size": 5.4}, "B2GP-PLYP-D3(BJ) against ωB97M-V": {"on_each_member's_sign": {"agree": 9, "disagree": 0}, "on_each_pair's_order": {"agree": 36, "disagree": 0}, "mean_difference": -0.0522, "mean_absolute_difference_as_percent_of_the_mean_size": 0.5, "mean_absolute_difference_in_changes_between_members_as_percent_of_their_mean_size": 3.8}, "CCSD(T) against ωB97M-V": {"on_each_member's_sign": {"agree": 8, "disagree": 0}, "on_each_pair's_order": {"agree": 28, "disagree": 0}, "mean_difference": 0.045, "mean_absolute_difference_as_percent_of_the_mean_size": 0.5, "mean_absolute_difference_in_changes_between_members_as_percent_of_their_mean_size": 4.7}}}, {"quantity": "the threshold at 0 K of dissociative attachment, with the electron on what remains, in eV", "methods_and_checks": ["A threshold is the least energy that an electron has to bring for the parts at rest, with no barrier or resonance calculated, and a negative one means that the step gives out energy. Single points in PySCF, in a triple-zeta basis with diffuse functions (quadruple zeta for CCSD(T)), on ωB97X-D3(BJ) structures, with a shared spin–orbit shift and, unless the value is vertical, zero-point energy. A member may never have been made. Each ion has the lowest form that any start reached. Other isomers weren't searched for, and may lie lower. Thresholds of attachment aren't checked against measurements."], "members": [{"member": "e⁻ + GaH2Cl → GaH2⁻ + Cl (X = H)", "ωB97M-V": 3.37, "PBE0-D3(BJ)": 3.39, "r²SCAN-D4": 3.43, "B2GP-PLYP-D3(BJ)": 3.47, "CCSD(T)": 3.37}, {"member": "e⁻ + GaMe2Cl → GaMe2⁻ + Cl (X = Me)", "ωB97M-V": 3.74, "PBE0-D3(BJ)": 3.78, "r²SCAN-D4": 3.8, "B2GP-PLYP-D3(BJ)": 3.77, "CCSD(T)": 3.68}, {"member": "e⁻ + GaEt2Cl → GaEt2⁻ + Cl (X = Et)", "ωB97M-V": 3.68, "PBE0-D3(BJ)": 3.72, "r²SCAN-D4": 3.73, "B2GP-PLYP-D3(BJ)": 3.71, "CCSD(T)": 3.62}, {"member": "e⁻ + GaF2Cl → GaF2⁻ + Cl (X = F)", "ωB97M-V": 1.16, "PBE0-D3(BJ)": 1.26, "r²SCAN-D4": 1.3, "B2GP-PLYP-D3(BJ)": 1.25, "CCSD(T)": 1.27}, {"member": "e⁻ + GaClBr2 → GaBr2⁻ + Cl (X = Br)", "ωB97M-V": 0.87, "PBE0-D3(BJ)": 0.95, "r²SCAN-D4": 1.0, "B2GP-PLYP-D3(BJ)": 0.94, "CCSD(T)": 0.92}, {"member": "e⁻ + GaClI2 → GaI2⁻ + Cl (X = I)", "ωB97M-V": 0.75, "PBE0-D3(BJ)": 0.83, "r²SCAN-D4": 0.9, "B2GP-PLYP-D3(BJ)": 0.86, "CCSD(T)": 0.81}, {"member": "e⁻ + GaCl(NH2)2 → Ga(NH2)2⁻ + Cl (X = NH2, amido)", "ωB97M-V": 3.11, "PBE0-D3(BJ)": 3.16, "r²SCAN-D4": 3.15, "B2GP-PLYP-D3(BJ)": 3.14, "CCSD(T)": 3.1}, {"member": "e⁻ + GaCl(NMe2)2 → Ga(NMe2)2⁻ + Cl (X = NMe2, dimethylamido)", "ωB97M-V": 2.89, "PBE0-D3(BJ)": 2.93, "r²SCAN-D4": 2.88, "B2GP-PLYP-D3(BJ)": 2.97}, {"member": "e⁻ + GaCl(OH)2 → Ga(OH)2⁻ + Cl (X = OH, hydroxo)", "ωB97M-V": 2.17, "PBE0-D3(BJ)": 2.27, "r²SCAN-D4": 2.27, "B2GP-PLYP-D3(BJ)": 2.24, "CCSD(T)": 2.22}], "agreement": {"margin": 0.05, "all methods": {"on_each_member's_sign": {"agree": 9, "disagree": 0}, "on_each_pair's_order": {"agree": 36, "disagree": 0}}, "PBE0-D3(BJ) against ωB97M-V": {"on_each_member's_sign": {"agree": 9, "disagree": 0}, "on_each_pair's_order": {"agree": 36, "disagree": 0}, "mean_difference": 0.0611, "mean_absolute_difference_as_percent_of_the_mean_size": 2.5, "mean_absolute_difference_in_changes_between_members_as_percent_of_their_mean_size": 2.4}, "r²SCAN-D4 against ωB97M-V": {"on_each_member's_sign": {"agree": 9, "disagree": 0}, "on_each_pair's_order": {"agree": 36, "disagree": 0}, "mean_difference": 0.08, "mean_absolute_difference_as_percent_of_the_mean_size": 3.4, "mean_absolute_difference_in_changes_between_members_as_percent_of_their_mean_size": 4.4}, "B2GP-PLYP-D3(BJ) against ωB97M-V": {"on_each_member's_sign": {"agree": 9, "disagree": 0}, "on_each_pair's_order": {"agree": 36, "disagree": 0}, "mean_difference": 0.0678, "mean_absolute_difference_as_percent_of_the_mean_size": 2.8, "mean_absolute_difference_in_changes_between_members_as_percent_of_their_mean_size": 2.6}, "CCSD(T) against ωB97M-V": {"on_each_member's_sign": {"agree": 8, "disagree": 0}, "on_each_pair's_order": {"agree": 28, "disagree": 0}, "mean_difference": 0.0175, "mean_absolute_difference_as_percent_of_the_mean_size": 2.1, "mean_absolute_difference_in_changes_between_members_as_percent_of_their_mean_size": 4.7}}}]}